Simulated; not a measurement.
{"material": "amorphous In₇₇Ga₁₇Sn₆ oxide", "nominal_atomic_percent": {"Ga": 6.72, "In": 30.43, "O": 60.47, "Sn": 2.37}, "how_its_cells_were_made": "The learned potential PET-MAD-S 1.6 cooled 6 melts of about 101 atoms (starting temperature 2900 to 3700 K) at 64 to 250 K/ps, with its pressure corrected to DFT's, to 45% of their starting temperature, and then to 300 K in a few ps. VASP, in r²SCAN+rVV10 without spin, then relaxed each glass's atoms and volume at 0 K. Springs kept the hot anions from pairing. So fast a quench leaves more disorder than a real glass has, and the composition may really crystallise or unmix.", "cells": 6, "density": {"method": "The volume that VASP's r²SCAN+rVV10 gave after the learned potential's quench.", "known_error": "It was 4% from the measured density (root mean square) in 45 oxide glasses and dense films.", "g_per_cm3": 6.7}, "thermal_conductivity": {"method": "Calculated by the harmonic theory of Allen and Feldman, in r²SCAN+rVV10 without spin, by our plane-wave PAW DFT code. That relaxed each cell's atoms again at its volume, to 0.003 eV/Å, and found its force constants by perturbation theory, at 500 eV and Γ. They were interpolated to 4×4×4 wavevectors, with the long-ranged forces of the Born charges. A mode's diffusivity sums its couplings to the others by the heat flux, and we gave that sum's delta function a Gaussian's standard deviation of 0.98 to 1 meV, which is four spacings of the lower half of the modes. The modes have Bose–Einstein statistics, and the structure is frozen at every temperature. Anharmonicity, the long free paths of sound waves, any electrons' heat and a film's interfaces are left out.", "known_error": "It usually reads low, and it failed its check on films. For about 55 bulk oxide glasses at room temperature, it gave a median 0.8 of the measured value, and 0.65 to 1.1 for eight in ten. About a quarter of those were measured as diffusivities, which we multiplied by our own heat capacities. For 19 oxide and nitride films the median was 0.8 too, but that range was 0.5 to 1.6, and it predicted the changes between one laboratory's films no better than assuming none. In–Zn and In–Ga–Zn oxides read 0.45 to 0.75, and no oxide of Hf or Zr could be checked. Other temperatures are nearly unchecked, and the cold values can be much lower still, as Si₃N₄'s was at 100 K.", "numerical_tests": "In tests on three to fourteen oxide cells each, other k-points, a higher cutoff or HSE06 moved the value at 300 K by under 2%. Twice the atoms moved Al₂O₃'s by 2%, and SiO₂'s by −1 ± 8%. VASP's force constants, with our own sum, agreed within 3% in two cells.", "at_300_k_w_per_m_k": 0.813, "its_standard_error_over_the_cells": 0.008, "by_cell_at_300_k_w_per_m_k": {"1": 0.793, "2": 0.838, "3": 0.801, "4": 0.829, "5": 0.821, "6": 0.796}, "thermal_diffusivity_at_300_k_mm2_per_s": 0.322, "by_temperature_w_per_m_k": {"100 K": 0.455, "150 K": 0.599, "200 K": 0.699, "250 K": 0.767, "300 K": 0.813, "400 K": 0.869, "500 K": 0.898, "600 K": 0.916}}, "minimum_thermal_conductivity": {"method": "Cahill and Pohl's formula, for comparison, with the speeds of sound from Voigt's averages of VASP's r²SCAN+rVV10 elastic constants. For those a learned potential proposed how the ions follow a strain.", "known_error": "For about 75 oxides and nitrides, the value at 300 K was a median 1.0 times the measured one, and 0.7 to 1.6 for eight in ten. Such cells' Young's moduli average about a fifth under the measured ones, so the speeds are probably a tenth low.", "longitudinal_and_transverse_speeds_km_per_s": [5.11, 2.53], "at_300_k_w_per_m_k": 0.92, "at_high_temperature_w_per_m_k": 1.0}, "thermodynamics": {"method": "Our harmonic sums over the same r²SCAN+rVV10 modes of our DFT code, at constant volume.", "known_error": "They weren't checked against measurements. They leave out anharmonicity, expansion, the glass transition and the configurational entropy.", "heat_capacity_j_per_g_k": {"100 K": 0.168, "150 K": 0.245, "200 K": 0.303, "250 K": 0.346, "300 K": 0.376, "400 K": 0.414, "500 K": 0.435, "600 K": 0.447}, "vibrational_entropy_at_300_k_j_per_k_and_mole_of_atoms": 21.8, "zero_point_energy_mev_per_atom": 62.1}, "vibrations": {"method": "Our sums over the same harmonic r²SCAN+rVV10 modes and Allen–Feldman diffusivities of our DFT code, with the cells pooled. A participation ratio is 1 where all atoms share a mode's energy equally.", "known_error": "They weren't checked against measurements. In four cells of various glasses, VASP's wavenumbers agreed within about 5 cm⁻¹ (root mean square). So small a cell describes the lowest band poorly, and overstates a localised mode's participation ratio.", "columns": ["per cent of the modes", "their mean diffusivity in mm²/s", "per cent of the conductivity at 300 K", "their mean participation ratio at Γ", "per cent of the infrared intensity at Γ, by the Born charges of every cell"], "by_wavenumber_per_cm": {"0 to 50": [1.9, 0.893, 6.5, 0.19, 0.3], "50 to 100": [9.1, 0.489, 17.3, 0.28, 1.3], "100 to 150": [12.2, 0.408, 19.1, 0.31, 2.5], "150 to 200": [9.8, 0.373, 13.6, 0.35, 3.9], "200 to 250": [8.8, 0.28, 8.8, 0.37, 6.9], "250 to 300": [7.3, 0.212, 5.3, 0.36, 8.6], "300 to 350": [6.8, 0.232, 5.1, 0.3, 11.5], "350 to 400": [6.5, 0.263, 5.2, 0.28, 14.4], "400 to 450": [6.6, 0.282, 5.3, 0.28, 17.0], "450 to 500": [6.7, 0.271, 4.7, 0.28, 11.5], "500 to 550": [6.4, 0.246, 3.8, 0.26, 7.3], "550 to 600": [6.0, 0.206, 2.7, 0.22, 5.6], "600 to 650": [5.0, 0.168, 1.7, 0.17, 4.2], "650 to 700": [4.1, 0.101, 0.7, 0.11, 2.9], "700 to 750": [2.3, 0.052, 0.2, 0.06, 1.8], "750 to 800": [0.6, 0.018, 0.0, 0.03, 0.4]}}, "dielectric_response": {"method": "Perturbation theory in r²SCAN+rVV10 by our DFT code, on a shifted 2×2×2 mesh, with the ions' part from the harmonic modes at Γ. One soft mode can dominate that part in a cell, so these are medians over every cell.", "known_error": "These weren't themselves checked against measurements. In 356 oxide cells both constants were a median 2% above those of a method in VASP, whose static constant erred by about 25% against measured oxides. That one was 1.6 to 1.8 times too high for five of nine films with much La or Zr, and only 0.4 to 0.6 of the four highest measured constants, those of Nb₂O₅, SrTa₂O₆, LaLuO₃ and a bismuth borate.", "electronic_dielectric_constant": 4.39, "static_dielectric_constant": 16.7, "mean_born_charges_e": {"Ga": 3.01, "In": 3.28, "O": -2.14, "Sn": 4.0}}, "notes_on_the_results": {"remarks": ["2 of the 6 melts showed Bragg peaks at first, and ended amorphous only when cooled again, faster."]}, "run_times": ["r²SCAN+rVV10 relaxation, perturbation theory with a field and Allen–Feldman sums in our DFT code, 6 runs (99 to 104 atoms): 669 to 759 s each on 16 vCPUs (AMD EPYC)."]}